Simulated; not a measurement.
{"formula": "Cu2MnAl", "space_group": "Fm-3m", "property": "relaxed structure and ground state", "method": {"name": "MS2", "program": "VASP 6.6.1", "in_general": "The crystal is relaxed with density functional theory in VASP, a plane-wave PAW code, using MS2, a meta-GGA functional, with spin. DFT starts from a learned potential's guess (PET-MAD or PET-OMat) where that lies near the starting structure, and from the starting structure too where the guess goes far. A few collinear magnetic orders are tried wherever a moment survives, and the relaxation keeps the starting symmetry unless such an order lowers it. All this is at 0 K, for perfectly ordered crystals, without zero-point energy, spin–orbit coupling, a Hubbard U or long-range dispersion forces. VASP gives the energies, forces and stresses, and our own optimiser moves the atoms and the cell, with the stress corrected for the finite cutoff. In our tests, runs on one structure settled in states up to 0.17 eV per atom apart, and volumes were up to 8% too small.", "caveats": ["In our tests on magnetic metals, MS2's runs in VASP on one structure settled in states up to 0.17 eV per atom apart."]}, "structure": {"cell": {"a": 5.873}, "sites": [["Cu", "8c", 0.25, 0.25, 0.25], ["Mn", "4a", 0, 0, 0], ["Al", "4b", 0.5, 0.5, 0.5]], "relaxed_in": "MS2", "starting_structure": "a measured one from the Crystallography Open Database", "before_relaxation": {"space_group": "Fm-3m", "cell": {"a": 5.95}, "sites": [["Cu", "8c", 0.25, 0.25, 0.25], ["Mn", "4a", 0, 0, 0], ["Al", "4b", 0.5, 0.5, 0.5]]}}, "values": {"volume_Å3_per_atom": 12.66, "density_g_per_cm3": 6.85, "formation_energy_eV_per_atom": -0.188, "band_gap_eV": 0.0, "magnetic_order": "ferromagnetic", "net_spin_moment_μB_per_formula_unit": 3.66, "largest_atomic_spin_moment_μB": 3.54}, "measured": ["Measured at an unlisted temperature: a = 5.950 Å (Wyckoff, The Structure of Crystals, second edition, 1931; COD 5910083). Cells that old were often given in kX units, and so may be 0.2% too short. The relaxed volume is 3.8% smaller."], "notes_on_the_results": {"notes": ["Relaxed Cu₂MnAl: space group Fm-3m, 4 atoms in the primitive cell, 12.66 Å³ per atom, 6.85 g/cm³", "Neighbours: Cu has 4 Mn at 2.54 Å, 4 Al at 2.54 Å and 6 Cu at 2.94 Å. Mn has 8 Cu at 2.54 Å and 6 Al at 2.94 Å. Al has 8 Cu at 2.54 Å and 6 Mn at 2.94 Å.", "Formation energy: −0.188 eV per atom, from fcc Cu (space group Fm-3m), antiferromagnetic distorted δ-Mn (space group I4/mmm, not its usual form) and fcc Al (space group Fm-3m).", "Magnetism: ferromagnetic, with a net moment of 3.66 μB per formula unit (μ₀M = 0.842 T). The moments within atomic spheres, whose radii are about 0.4 of each atom's shortest bond and so grow with it, are Cu 0.04, Mn 3.54, Al −0.06 μB.", "This is the lowest state found from five collinear starts. On the structure relaxed from parallel spins, rougher runs with fewer k-points give the states these energies in meV per Mn, by the share of Mn–Mn pairs that are opposed: parallel, 0; 1/3 at 4.16 Å and 1/3 at 5.88 Å, +54; 2/3 at 4.16 Å and none at 5.88 Å, +124; half at 4.16 Å and all at 5.88 Å, +181. With each relaxed and with the full k-points, the best other state of short period lies 122 meV per Mn higher. An order that turns over less often, as with two layers up and two down, or unevenly, as with one spin in four, lies closer to parallel spins, at +61 meV per Mn with the full k-points, but isn't counted as the best other state. The list leaves out further states, from +217 up.", "Band gap (MS2): none, so it is a metal. The density of states at the Fermi level, averaged over about 0.1 eV, is 0.31 per eV per atom. Its spin polarisation is 3%, in favour of the minority spin."]}, "run_times": {"this_calculation": ["VASP, MS2 single point, 6 runs (spin-polarised, light settings): from 49 s (4 atoms, 5×5×5 k-mesh) to 17 min (16 atoms, 128 k-points) on 4 vCPUs, summing to 43 min.", "VASP, MS2 single point, 2 runs (spin-polarised): 5.7 min (8 atoms, 490 k-points) and 18 min (16 atoms, 256 k-points) on 16 vCPUs (AMD EPYC).", "The learned potential PET-OMat, finite-difference Hessian to precondition DFT's relaxation, 6 runs: from 7 s (8 atoms) to 11 s (16 atoms) on 4 vCPUs, summing to 56 s.", "VASP, MS2 relaxation, 6 runs (spin-polarised): from 4.2 min (4 atoms, 7×7×7 k-mesh, 3 steps) to 42 min (16 atoms, 256 k-points, 3 steps) on 16 vCPUs (AMD EPYC), summing to 1.8 h.", "VASP, MS2 single point with band energies (4 atoms, 13×13×13 k-mesh, bands at 96 k-points, spin-polarised): 3.3 min on 16 vCPUs (Intel Xeon).", "Together these used 39 vCPU-hours."]}}